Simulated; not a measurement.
{"material": "amorphous SiO₂/largely crystalline HfO₂ with an oxide layer of 75% Ti and 25% Ge", "family": "dipole layers between amorphous silica and largely crystalline hafnia", "design": {"dopant": "Ti", "codopant": "Ge", "share": 25}, "added_cations_1e14_per_cm2": {"Ge": 1.81, "Ti": 5.44}, "method": "Learned potentials made this structure. NEP89 quenched the two films, and PET-MAD relaxed them, and then, with every mass set to 25 u, melted the middle of the stack at 5000 K, held it at 3200 K for 4.5 ps, cooled it to 1400 K in 9 ps and then to 100 K, and relaxed it. r²SCAN at 500 eV (PAW, Γ point, dipole correction) then relaxed it for up to 12 steps, towards 0.12 eV/Å. Atoms tagged 0 stayed where the potentials put them, and those tagged 2 moved as one body. The undoped stacks' and crystalline oxides' values were calculated beforehand in the DFT code, with the same PAW files. A threshold shift is the vacuum step of a blank, which is the same stack with a layer of HfO₂, less this stack's.", "check_against_measurements": "This method missed its check: for six elements, differences between mean shifts were 0.32 V off, where 0.25 was allowed and predicting no change gives 0.44. That supports a large change's direction, and not its size. The other quantities are unchecked. No measured shift was compared for Ge. Measured with Ti alone, in other stacks: about +0.25 V for 1 nm of its oxide (Maeng et al., Applied Physics Letters 96, 082905, 2010).", "limits": "There is no silicon channel, gate metal or fixed charge, and the layer was put at the interface by hand. The potentials have no explicit long-range electrostatics. PET-MAD's energies favour large dipoles more than r²SCAN's do, so it probably exaggerates differences between layers. The slab's free faces can set its gap. The melt's height is fixed by an assumed volume for each oxide, which the added thickness mostly repeats.", "note": "This is one small glass. Its step scatters from glass to glass by 0.6 to 1.2 V, depending on the layer, so only the mean of many is a prediction. A state's shares are as the DFT code divides it among the atoms, and another division would give other shares.", "zero_of_the_shifts": "The blank only adds HfO₂ to HfO₂, which should shift nothing, yet its vacuum step lies 0.26 ± 0.05 V from that of the stack with no layer, for an unknown cause. So the zero of these shifts is unsure by about that much, and those from the blank were mostly more negative than the measured ones. This layer's mean shift is negative from the blank and positive from the stack with no layer, so the calculation doesn't show which way it moves a threshold.", "threshold_shift_of_all_cells_V": {"mean": -0.078, "standard_error": 0.054, "cells": 124, "mean_from_the_stack_with_no_layer": 0.187}, "r2SCAN": {"vacuum_step_hafnia_less_silica_eV": -0.543, "slab_gap_eV": 2.787, "highest_filled_state_shares": {"O": 0.94, "Si": 0.0, "Hf": 0.02, "Ti": 0.03, "Ge": 0.0}, "lowest_empty_state_shares": {"O": 0.21, "Si": 0.01, "Hf": 0.0, "Ti": 0.77, "Ge": 0.01}, "threshold_shift_V": -0.191, "largest_force_left_eV_per_angstrom": 0.115, "dopants": {"Ge": {"effective_coordination_number": 3.94, "oxygen_bond_angstrom": 1.75, "share_of_its_oxygens_on_Si": 0.25, "share_of_its_oxygens_on_Hf": 0.38}, "Ti": {"effective_coordination_number": 4.24, "oxygen_bond_angstrom": 1.861, "share_of_its_oxygens_on_Si": 0.48, "share_of_its_oxygens_on_Hf": 0.3}}, "Si_O_Si_bridges": 42, "oxygens_on_one_Si": 12, "O_O_bonds": 0}, "structure_from_the_learned_potentials": {"cell_angstrom": [10.5, 10.5, 29.0], "elements": "O O Si O O O O O O O Si O O O Si Si O O Si Si O O Si Si O O Si O Si Si O Si Si Si Si Si O Si Si O Si O Si O O O O O Si O O O O O O Si O O O O O O O Si O O Si O O O O O O Hf Hf Hf O O O Hf O O O O O Hf O O O Hf Hf Hf O O O Hf O O O O O Hf O O O O O O O Hf O O O O Hf O Hf O O Hf Hf O O O Hf O O O O O Hf O Hf Hf Hf Hf O Hf O O O Hf O Hf O O O O O Ti O O O O Ti Ti O Ti O O Ge O O Ti Ti O Ge O", "tags": "101000101101001011110110100000111000111111111010111100001000001000010111221122212111221111121222212112122121221211111212211122222221111211122221111111111111111111111111", "positions_angstrom": [[8.444, 5.357, 10.208], [10.096, 2.97, 6.106], [0.822, 9.712, 11.267], [10.276, 7.886, 8.229], [8.275, 9.634, 7.586], [0.673, 5.413, 7.348], [6.44, 4.38, 11.268], [6.567, 9.819, 5.441], [1.188, 6.293, 9.741], [0.456, 0.635, 11.943], [7.968, 6.648, 6.455], [3.737, 6.075, 14.426], [10.433, 0.871, 7.651], [6.603, 4.826, 8.447], [4.449, 7.56, 14.024], [10.237, 1.318, 6.096], [4.093, 0.791, 13.455], [3.892, 2.122, 11.234], [0.313, 1.349, 13.433], [1.471, 5.141, 10.813], [8.426, 7.992, 5.599], [6.326, 1.96, 12.336], [7.363, 3.085, 11.835], [3.906, 7.888, 8.005], [4.582, 7.503, 12.368], [9.047, 0.356, 5.472], [1.273, 0.52, 8.482], [5.052, 3.951, 6.626], [8.095, 9.594, 5.973], [8.754, 8.41, 8.538], [8.256, 3.861, 12.955], [5.042, 7.877, 10.841], [3.206, 2.649, 9.866], [2.573, 0.771, 5.942], [4.541, 2.48, 7.076], [5.128, 10.182, 6.106], [9.275, 1.339, 13.934], [1.104, 7.662, 12.506], [7.593, 8.864, 11.383], [7.592, 7.387, 12.122], [6.814, 5.355, 9.951], [6.045, 9.13, 10.947], [4.685, 2.037, 12.657], [2.695, 4.179, 10.296], [1.566, 6.116, 12.156], [2.347, 10.496, 7.378], [0.609, 2.944, 13.516], [4.578, 6.407, 7.856], [9.325, 3.957, 10.059], [0.161, 4.183, 10.93], [5.893, 6.612, 10.241], [8.396, 2.73, 10.628], [7.896, 7.128, 8.024], [5.435, 1.147, 6.788], [3.135, 2.264, 6.28], [9.962, 4.317, 7.068], [8.461, 8.799, 10.025], [4.354, 2.448, 8.683], [2.32, 7.533, 7.766], [6.473, 6.124, 6.098], [8.878, 5.3, 6.345], [1.109, 0.936, 5.261], [4.017, 8.243, 9.616], [0.96, 6.769, 8.242], [9.624, 3.639, 8.515], [4.681, 8.892, 6.992], [5.628, 5.337, 7.249], [1.918, 1.818, 9.288], [3.78, 10.468, 5.182], [10.368, 8.385, 11.658], [4.533, 3.321, 13.645], [0.979, 9.95, 9.671], [5.771, 5.638, 21.807], [7.026, 2.136, 23.388], [7.785, 3.6, 17.431], [5.829, 1.993, 19.566], [8.494, 5.64, 21.994], [5.772, 2.136, 21.806], [5.734, 0.387, 23.763], [3.505, 7.356, 18.37], [5.732, 7.392, 23.763], [1.521, 0.699, 19.132], [9.345, 2.13, 18.09], [9.08, 3.722, 15.815], [0.479, 3.888, 23.755], [9.61, 7.388, 22.281], [2.226, 8.809, 18.966], [10.078, 7.385, 20.099], [7.121, 8.864, 17.729], [3.315, 0.188, 18.383], [8.319, 0.324, 17.99], [7.028, 9.134, 23.388], [7.052, 0.254, 19.677], [3.246, 2.139, 22.003], [5.774, 9.133, 21.805], [9.608, 3.888, 22.28], [0.48, 0.387, 23.756], [7.246, 7.356, 19.828], [8.496, 9.137, 21.995], [4.559, 3.939, 20.147], [9.671, 9.18, 18.218], [4.358, 7.391, 22.293], [5.716, 7.759, 15.038], [8.175, 7.386, 23.811], [2.92, 3.888, 23.815], [4.662, 7.385, 20.165], [5.732, 3.89, 23.764], [1.534, 3.562, 18.91], [8.173, 3.888, 23.807], [1.771, 9.137, 23.388], [9.813, 3.935, 20.212], [0.478, 7.388, 23.756], [4.788, 5.68, 18.143], [6.821, 1.804, 17.732], [6.145, 5.567, 19.638], [4.128, 2.137, 18.347], [0.179, 2.188, 19.588], [0.522, 5.632, 21.799], [10.162, 5.907, 17.996], [1.772, 5.636, 23.387], [7.027, 5.638, 23.388], [2.459, 5.847, 19.251], [4.523, 0.288, 20.128], [8.417, 8.708, 14.215], [9.609, 0.389, 22.282], [3.244, 9.14, 22.003], [2.92, 0.388, 23.818], [3.244, 5.64, 22.001], [0.519, 2.136, 21.801], [8.175, 0.386, 23.81], [4.36, 0.389, 22.294], [9.726, 0.419, 20.187], [8.718, 7.252, 18.299], [0.465, 9.328, 19.695], [5.996, 9.009, 19.651], [4.36, 3.89, 22.291], [6.988, 3.671, 19.469], [3.429, 4.072, 18.446], [6.37, 10.208, 14.695], [0.521, 9.133, 21.801], [8.492, 2.137, 21.994], [1.773, 2.137, 23.387], [2.918, 7.388, 23.816], [0.552, 5.453, 19.629], [4.628, 9.077, 18.123], [8.046, 10.157, 12.191], [2.468, 7.049, 16.683], [0.674, 7.736, 14.098], [9.135, 5.942, 13.874], [9.969, 4.147, 14.395], [3.212, 0.29, 16.403], [8.332, 10.401, 16.067], [7.518, 5.571, 18.027], [8.708, 7.43, 16.222], [7.069, 8.84, 15.817], [3.027, 10.438, 14.673], [3.356, 8.676, 14.4], [4.997, 4.434, 14.993], [3.376, 4.354, 16.275], [6.219, 5.501, 13.93], [2.403, 5.721, 15.619], [0.859, 5.164, 15.106], [1.313, 0.475, 14.358], [7.996, 0.037, 13.994], [7.532, 5.71, 12.852], [2.093, 8.907, 12.003], [9.54, 7.461, 14.698], [6.205, 3.847, 16.098]]}, "structure_after_r2SCAN": {"cell_angstrom": [10.5, 10.5, 29.0], "elements": "O O Si O O O O O O O Si O O O Si Si O O Si Si O O Si Si O O Si O Si Si O Si Si Si Si Si O Si Si O Si O Si O O O O O Si O O O O O O Si O O O O O O O Si O O Si O O O O O O Hf Hf Hf O O O Hf O O O O O Hf O O O Hf Hf Hf O O O Hf O O O O O Hf O O O O O O O Hf O O O O Hf O Hf O O Hf Hf O O O Hf O O O O O Hf O Hf Hf Hf Hf O Hf O O O Hf O Hf O O O O O Ti O O O O Ti Ti O Ti O O Ge O O Ti Ti O Ge O", "tags": "101000101101001011110110100000111000111111111010111100001000001000010111221122212111221111121222212112122121221211111212211122222221111211122221111111111111111111111111", "positions_angstrom": [[8.483, 5.338, 10.206], [10.096, 2.97, 6.106], [0.913, 9.62, 11.209], [10.276, 7.886, 8.229], [8.275, 9.634, 7.586], [0.673, 5.413, 7.348], [6.5, 4.338, 11.243], [6.567, 9.819, 5.441], [1.206, 6.259, 9.725], [0.53, 0.534, 11.876], [7.968, 6.648, 6.455], [3.927, 5.896, 14.356], [10.433, 0.871, 7.651], [6.603, 4.826, 8.447], [4.584, 7.402, 13.972], [10.237, 1.318, 6.096], [4.25, 0.611, 13.353], [3.882, 2.041, 11.211], [0.452, 1.24, 13.363], [1.532, 5.108, 10.784], [8.426, 7.992, 5.599], [6.369, 1.856, 12.16], [7.41, 3.002, 11.765], [3.906, 7.888, 8.005], [4.661, 7.374, 12.319], [9.047, 0.356, 5.472], [1.273, 0.52, 8.482], [5.052, 3.951, 6.626], [8.095, 9.594, 5.973], [8.754, 8.41, 8.538], [8.324, 3.736, 12.89], [5.096, 7.846, 10.82], [3.213, 2.61, 9.86], [2.573, 0.771, 5.942], [4.541, 2.48, 7.076], [5.128, 10.182, 6.106], [9.432, 1.276, 13.917], [1.258, 7.601, 12.456], [7.64, 8.815, 11.402], [7.644, 7.317, 12.097], [6.852, 5.335, 9.945], [6.09, 9.099, 10.979], [4.762, 1.902, 12.575], [2.737, 4.145, 10.26], [1.73, 6.065, 12.111], [2.347, 10.496, 7.378], [0.788, 2.826, 13.362], [4.578, 6.407, 7.856], [9.368, 3.942, 10.06], [0.205, 4.174, 10.926], [5.953, 6.607, 10.194], [8.451, 2.69, 10.563], [7.896, 7.128, 8.024], [5.435, 1.147, 6.788], [3.135, 2.264, 6.28], [9.962, 4.317, 7.068], [8.493, 8.773, 10.032], [4.354, 2.448, 8.683], [2.32, 7.533, 7.766], [6.473, 6.124, 6.098], [8.878, 5.3, 6.345], [1.109, 0.936, 5.261], [4.06, 8.239, 9.609], [0.96, 6.769, 8.242], [9.624, 3.639, 8.515], [4.681, 8.892, 6.992], [5.628, 5.337, 7.249], [1.907, 1.81, 9.284], [3.78, 10.468, 5.182], [10.498, 8.277, 11.605], [4.665, 3.173, 13.582], [1.032, 9.89, 9.618], [6.007, 5.335, 21.626], [7.262, 1.833, 23.208], [8.017, 3.308, 17.306], [6.052, 1.713, 19.41], [8.73, 5.337, 21.813], [6.008, 1.833, 21.625], [5.97, 0.084, 23.582], [3.741, 7.064, 18.205], [5.968, 7.09, 23.582], [1.755, 0.386, 18.992], [9.597, 1.86, 17.924], [9.277, 3.56, 15.686], [0.715, 3.585, 23.574], [9.846, 7.085, 22.1], [2.481, 8.519, 18.821], [10.321, 7.078, 19.926], [7.363, 8.63, 17.643], [3.546, -0.11, 18.237], [8.591, 0.047, 17.962], [7.264, 8.832, 23.208], [7.281, -0.026, 19.581], [3.482, 1.836, 21.822], [6.01, 8.83, 21.624], [9.845, 3.585, 22.1], [0.716, 0.084, 23.575], [7.483, 7.069, 19.675], [8.732, 8.834, 21.814], [4.801, 3.655, 19.966], [9.931, 8.866, 18.051], [4.594, 7.088, 22.112], [5.876, 7.641, 14.937], [8.412, 7.083, 23.63], [3.157, 3.585, 23.634], [4.903, 7.085, 19.98], [5.969, 3.587, 23.583], [1.774, 3.266, 18.744], [8.409, 3.585, 23.626], [2.007, 8.834, 23.207], [10.051, 3.638, 20.032], [0.715, 7.085, 23.575], [5.024, 5.393, 17.941], [7.075, 1.499, 17.613], [6.37, 5.288, 19.464], [4.357, 1.843, 18.198], [0.435, 1.905, 19.42], [0.758, 5.329, 21.618], [10.403, 5.607, 17.823], [2.008, 5.333, 23.206], [7.264, 5.335, 23.207], [2.709, 5.544, 19.087], [4.756, -0.019, 19.956], [8.596, 8.546, 14.124], [9.845, 0.086, 22.102], [3.48, 8.838, 21.822], [3.156, 0.086, 23.637], [3.48, 5.337, 21.82], [0.755, 1.833, 21.62], [8.411, 0.084, 23.629], [4.596, 0.086, 22.113], [9.936, 0.124, 19.971], [8.964, 6.951, 18.158], [0.716, 9.028, 19.52], [6.222, 8.725, 19.49], [4.596, 3.587, 22.11], [7.222, 3.384, 19.319], [3.658, 3.779, 18.278], [6.577, 10.094, 14.684], [0.757, 8.83, 21.62], [8.728, 1.834, 21.813], [2.009, 1.834, 23.206], [3.154, 7.085, 23.635], [0.799, 5.153, 19.455], [4.859, 8.787, 17.934], [8.147, 10.092, 12.198], [2.622, 6.797, 16.569], [0.84, 7.655, 14.045], [9.321, 5.811, 13.699], [10.11, 3.992, 14.24], [3.391, 0.101, 16.267], [8.596, 10.134, 16.006], [7.75, 5.28, 17.878], [8.857, 7.18, 16.093], [7.274, 8.652, 15.749], [3.155, 10.268, 14.556], [3.461, 8.488, 14.346], [5.191, 4.234, 14.946], [3.517, 4.105, 16.126], [6.398, 5.363, 13.937], [2.559, 5.491, 15.481], [1.014, 5.021, 14.91], [1.445, 0.351, 14.274], [8.211, -0.097, 14.02], [7.645, 5.617, 12.794], [2.219, 8.863, 11.938], [9.718, 7.294, 14.592], [6.384, 3.552, 16.01]]}, "run_times": ["melt and quench of 2 cells with the learned potential PET-MAD, 64 runs (168 atoms): 2,078 to 5,121 s each on 4 vCPUs (AMD EPYC, Intel Xeon).", "r²SCAN relaxation, 128 runs (168 atoms): 101 to 669 s each on 16 vCPUs (AMD EPYC, Intel Xeon).", "HSE06 single point, 4 runs (168 atoms): 376 to 597 s each on 16 vCPUs (AMD EPYC)."]}